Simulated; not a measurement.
{"formula": "IrSi", "space_group": "Pnma", "property": "vacancy", "of": {"defect": "Ir vacancy", "charge": 0}, "method": {"name": "r²SCAN supercell, relaxed in a fixed cell", "program": "dft", "known_error": "In 25 pure metals the vacancy's energy was 0.3 eV from the measured one on average and up to 1.1 eV off; no alloy or metallic compound was checked, and of magnetic compounds only two oxides, whose O vacancies were 0.3 and 0.9 eV too high."}, "notes": ["It is in a supercell of 64 atoms that repeats every 10.6 Å.", "In the compound the chemical potential of Ir is at most its element's, and wherever it is lower, the vacancy costs less by as much.", "The values leave out spin–orbit coupling."], "caution": "The crystal's structure or ground state is in some doubt; see the notes after the results.", "values": {"formation_energy_with_its_atom_put_in_its_element_eV": 1.77, "the_same_with_no_atom_moved_eV": 2.31, "element_as": "fcc Ir (space group Fm-3m)", "change_of_net_moment_muB": 0.0}, "structure": {"cell": {"a": 5.542, "b": 3.251, "c": 6.272}, "sites": [["Ir", "4c", 0.0013, 0.25, 0.2053], ["Si", "4c", 0.1813, 0.25, 0.5631]], "relaxed_in": "r²SCAN", "starting_structure": "a measured one from the Crystallography Open Database"}, "ground_state": {"method": "r²SCAN", "program": "dft", "energy_above_hull_meV_per_atom": 0, "magnetic_order": "none"}, "notes_on_the_results": {"notes": ["Relaxing moves the nearest atoms: 6 Si by between 0.17 Å inwards and 0.19 Å outwards; 2 Ir by 0.05 Å inwards on average.", "A learned potential (PET-OMat) gave DFT its first guess, and found no other low minimum by pushing the atoms around this vacancy.", "The remaining notes are on the crystal's structure and ground state.", "Learned potentials relaxed some other structures of this formula and put them higher, and DFT didn't calculate them, so one may still be lower."]}, "run_times": {"this_property": ["The learned potential PET-OMat, relaxations of a supercell with a vacancy (63 atoms, 1 defect position): 40 s on 16 vCPUs (AMD EPYC).", "r²SCAN relaxation in a fixed cell, 2 runs (3×3×3 k-mesh): 4.2 min (64 atoms, 5 steps) and 19 min (63 atoms, 7 steps) on 16 vCPUs.", "r²SCAN single point, 5 runs: from 11 s (8 atoms, 1,536 k-points) to 11 min (63 atoms, 3×3×3 k-mesh, spin-polarised) on 16 vCPUs, summing to 20 min.", "r²SCAN single point (8 atoms, 216 k-points): 8 s on 4 vCPUs (Intel Xeon).", "Together these used 12 vCPU-hours.", "Its runs, timed or not, include those on the perfect crystal, but not any shared ones behind its element's energy."]}}